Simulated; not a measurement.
{"formula": "BiRhO3", "space_group": "R3c", "property": "phonon spectrum", "method": {"name": "harmonic phonons by finite displacements in r²SCAN", "program": "The DFT code for the forces and phonopy 4.13 for the interpolation, with our own scripts for the force constants and sums", "known_error": "In our tests of r²SCAN on insulators without moments, the highest optical frequency at Γ, without any longitudinal shift, was typically 1.3% from the measured one (91 crystals) and the entropy at 298 K 1.2% (62), with nine in ten within about 6 and 4%, but one soft polar mode was 30% too low."}, "notes": ["The force constants are from frozen waves at 4 distinct wavevectors, on a superlattice that is at least 11 Å across.", "The LO–TO splitting is from Born charges and ε∞ found by perturbation theory with r²SCAN.", "The sums over the modes are given whether or not the crystal survives to each temperature, and leave out anharmonicity and thermal expansion.", "An instability between the calculated wavevectors could be missed, as could a weak one to a uniform strain.", "The Debye temperature is that of a Debye spectrum with the same mean frequency, and can lie far from the usual one, which rests on the sound waves.", "The dispersion's lines are in the reciprocal axes of the conventional cell, and run from Γ up to the wave that doubles the primitive cell. A point with * is interpolated, which is least sure for the lowest branches, and can make a real mode imaginary. At ζ = 0 the longitudinal modes have their shift for that direction.", "Wavevectors q are in the reciprocal axes of the conventional cell.", "The vibrations are calculated without spin–orbit coupling, which can shift them with such heavy atoms.", "The remaining notes are on the crystal's structure and ground state.", "With spin–orbit coupling a gap in r²SCAN is usually too narrow, so it needn't be nearer the real one than the gap without."], "caution": "The crystal's structure or ground state is in some doubt; see the notes after the results.", "structure": {"cell": {"a": 5.692, "c": 13.243}, "sites": [["Bi", "6a", 0, 0, 0], ["Rh", "6a", 0, 0, 0.2323], ["O", "18b", 0.0935, 0.3647, 0.3002]], "relaxed_in": "r²SCAN", "starting_structure": "a calculated one from the Alexandria database"}, "values": {"has_imaginary_modes": false, "highest_frequency_cm-1": 586, "optical_frequencies_at_gamma_cm-1": [100, 100, 105, 134, 134, 137, 242, 242, 266, 266, 267, 296, 356, 356, 356, 381, 387, 387, 441, 441, 481, 513, 513, 522, 575, 575, 581], "frequencies_at_zone_boundary_cm-1": {"q = (0, 1/2, 1)": [66, 67, 71, 89, 94, 122, 131, 157, 174, 208, 235, 237, 247, 278, 288, 308, 356, 381, 385, 414, 431, 438, 469, 501, 513, 518, 518, 575, 579, 581], "q = (1/2, 0, 1/2)": [70, 70, 81, 81, 100, 100, 161, 161, 196, 196, 205, 205, 292, 292, 323, 323, 353, 353, 397, 397, 415, 415, 487, 487, 554, 554, 557, 557, 569, 569], "q = (0, 0, 3/2)": [81, 81, 81, 81, 91, 91, 192, 192, 192, 192, 206, 206, 314, 314, 314, 314, 354, 354, 425, 425, 425, 425, 454, 454, 555, 555, 555, 555, 567, 567]}, "dispersion_cm-1": {"(ζ, 0, 0)": {"ζ = 0": [0, 0, 0, 100, 105, 110, 134, 137, 161, 242, 244, 266, 267, 278, 296, 356, 356, 372, 381, 387, 388, 441, 442, 481, 513, 522, 557, 575, 575, 581], "ζ = 3/4*": [62, 72, 80, 87, 95, 103, 143, 176, 194, 200, 221, 225, 284, 284, 323, 323, 357, 367, 397, 398, 417, 429, 471, 485, 523, 551, 554, 556, 569, 584], "ζ = 3/2": [66, 67, 71, 89, 94, 122, 131, 157, 174, 208, 235, 237, 247, 278, 288, 308, 356, 381, 385, 414, 431, 438, 469, 501, 513, 518, 518, 575, 579, 581]}, "(ζ, ζ, 0)": {"ζ = 0": [0, 0, 0, 100, 105, 110, 134, 137, 161, 242, 244, 266, 267, 278, 296, 356, 356, 372, 381, 387, 388, 441, 442, 481, 513, 522, 557, 575, 575, 581], "ζ = 1/3*": [67, 71, 78, 82, 98, 101, 153, 175, 188, 199, 211, 218, 265, 289, 298, 315, 362, 374, 386, 395, 426, 432, 486, 488, 523, 537, 539, 564, 576, 584], "ζ = 1/2": [66, 67, 71, 89, 94, 122, 131, 157, 174, 208, 235, 237, 247, 278, 288, 308, 356, 381, 385, 414, 431, 438, 469, 501, 513, 518, 518, 575, 579, 581]}, "(0, 0, ζ)": {"ζ = 0": [0, 0, 0, 100, 100, 105, 134, 134, 170, 242, 242, 266, 266, 267, 327, 356, 356, 356, 385, 387, 387, 441, 441, 481, 513, 513, 565, 575, 575, 581], "ζ = 3/4*": [53, 53, 70, 96, 96, 97, 149, 149, 174, 228, 228, 247, 280, 280, 333, 346, 346, 362, 401, 401, 413, 439, 439, 474, 527, 527, 564, 572, 572, 577], "ζ = 3/2": [81, 81, 81, 81, 91, 91, 192, 192, 192, 192, 206, 206, 314, 314, 314, 314, 354, 354, 425, 425, 425, 425, 454, 454, 555, 555, 555, 555, 567, 567]}}, "density_of_states": {"bin_width_cm-1": 40, "percent_of_modes": [1, 8, 11, 4, 6, 9, 4, 8, 5, 9, 9, 2, 5, 9, 10]}, "mean_frequency_cm-1": 316, "mean_frequency_by_element_cm-1": {"Bi": 101, "Rh": 236, "O": 414}, "debye_temperature_of_the_mean_frequency_K": 606, "widest_gap_cm-1": 12, "branch_groups": [{"branches": 24, "range_cm-1": [0, 501], "kinetic_energy_percent": {"O": 52, "Bi": 25, "Rh": 23}}, {"branches": 6, "range_cm-1": [513, 586], "kinetic_energy_percent": {"O": 93}}], "zero_point_energy_meV_per_atom": 58.8, "vibrational_free_energy_meV_per_atom": {"50 K": 58, "100 K": 56, "200 K": 45, "298 K": 26, "600 K": -70, "1000 K": -254}, "vibrational_entropy_J_per_K_mol_atoms": {"50 K": 2.1, "100 K": 6.4, "200 K": 15.0, "298 K": 22.3, "600 K": 37.7, "1000 K": 50.0}, "isochoric_heat_capacity_J_per_K_mol_atoms": {"50 K": 4.0, "100 K": 8.8, "200 K": 16.3, "298 K": 20.0, "600 K": 23.5, "1000 K": 24.4}, "isochoric_specific_heat_at_298_K_J_per_g_K": 0.278, "mean_on_site_force_constant_N_per_m": {"Bi": 160, "Rh": 425, "O": 177}, "rms_displacement_along_one_axis_at_298_K_Å": {"Bi": 0.075, "Rh": 0.059, "O": 0.081}, "rms_displacement_along_one_axis_at_0_K_Å": {"Bi": 0.031, "Rh": 0.03, "O": 0.055}, "rms_displacement_by_axis_at_298_K_Å": {"Bi": {"c": 0.077, "perpendicular to c": 0.074}, "Rh": {"c": 0.061, "perpendicular to c": 0.058}, "O": {"c": 0.084, "perpendicular to c": 0.079}}}, "ground_state": {"method": "r²SCAN", "program": "dft", "energy_above_hull_meV_per_atom": 37, "magnetic_order": "none"}, "notes_on_the_results": {"notes": ["The optical frequencies at Γ are without the shift of the longitudinal modes, which takes none above the highest.", "The zone's boundary is listed only where a wave doubles the cell. The softest mode there has 88% of its kinetic energy on Bi. Bi moves furthest.", "The remaining notes are on the crystal's structure and ground state.", "Another structure of this formula, one built by analogy with a form of CaRhO₃, in space group Cmcm, lies 37 meV per atom below the crystal.", "Another structure of this formula, one from the Materials Project in space group Pnma, lies 12 meV per atom below the crystal.", "In our tests on compounds of Rh, Ir, Pd, Pt or Au with oxygen or a halogen, so narrow a gap in r²SCAN was typically 45 to 65% narrower than HSE06's, which may itself be too wide."]}, "run_times": {"this_property": ["r²SCAN single point (10 atoms, 8×8×8 k-mesh): 18 s on 4 vCPUs (AMD EPYC).", "r²SCAN single point, 45 runs: from 12 s (10 atoms, 8×8×8 k-mesh) to 72 s (20 atoms, 256 k-points) on 16 vCPUs, summing to 23 min.", "r²SCAN DFPT permittivity and Born charges with their ground state (10 atoms, 6×6×6 k-mesh, further k-points of its own for the field's response): 19 s on 16 vCPUs (AMD EPYC).", "phonopy, phonon spectrum and thermal properties from given force constants (10 atoms): 3 s on 4 vCPUs (AMD EPYC).", "phonopy, phonon density of states from given force constants (10 atoms): 2 s on 4 vCPUs (AMD EPYC).", "phonopy, phonon dispersion from given force constants (10 atoms): 3 s on 4 vCPUs (AMD EPYC).", "Together these used 6.3 vCPU-hours."]}}